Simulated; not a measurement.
{"formula": "Y2Pt5Cu2Au", "space_group": "P4/mbm", "property": "Mössbauer parameters", "of": {"nucleus": "197Au"}, "method": {"name": "r²SCAN", "program": "dft", "known_error": "Those of linear gold(I) were 11 to 38% too small, and those of square-planar gold(III) up to 1.9 mm/s off, most of all where the measured one is near zero."}, "notes": ["Spin–orbit coupling is left out, which can move the gradients at and beside Pt and Au. In our tests it moved some heavy elements' by next to nothing, and Bi's in Bi₂Se₃ by over half."], "values": {"sites": {"Au": {"isomer_shift_mm_per_s": null, "quadrupole_splitting_mm_per_s": -1.31, "Vzz_1e21_V_per_m2": -12.3, "asymmetry": 0, "Vzz_axis": "along c"}}}, "structure": {"cell": {"a": 9.226, "c": 3.954}, "sites": [["Y", "4g", 0.1789, 0.6789, 0], ["Pt", "2c", 0, 0.5, 0.5], ["Pt", "8j", 0.0689, 0.208, 0.5], ["Cu", "4g", 0.3809, 0.8809, 0], ["Au", "2a", 0, 0, 0]], "relaxed_in": "r²SCAN", "starting_structure": "a calculated one from the Alexandria database"}, "ground_state": {"method": "r²SCAN", "program": "dft", "energy_above_hull_meV_per_atom": 34, "magnetic_order": "none"}, "notes_on_the_results": {"notes": ["The parameters are for atoms at rest. Velocities are for the γ ray of 77.3 keV. The splitting has the sign of eQVzz, for the ground level's tabulated quadrupole moment Q of +547 mb (Stone, IAEA, INDC(NDS)-0833, 2021).", "At Au the isomer shift comes out as +1.30 mm/s.", "By Löwdin's projections in the DFT code, Au's d orbitals hold 9.65 electrons, and dxy + dx²−y² − (dxz + dyz)/2 − dz² is +0.03, with z along the axis of Vzz. These counts move charge from anions to cations, so they compare only between sites with like neighbours, and to about 0.03 electron. A positive imbalance makes Vzz more positive, but uneven p orbitals, which aren't counted, often outweigh it.", "The isomer shift is against a source in Pt, from the density at the nucleus by a straight line that is fitted to the measured shifts of 12 sites. It misses those by nearly a fifth of their range, so the shift isn't given as a value."]}, "run_times": {"this_property": ["r²SCAN single point with electric field gradients (20 atoms, 550 k-points): 2.0 min on 4 vCPUs (Intel Xeon).", "r²SCAN single point with electric field gradients on a coarser k-mesh as a check (20 atoms, 256 k-points): 65 s on 4 vCPUs (Intel Xeon).", "r²SCAN single point (20 atoms, 256 k-points): 35 s on 16 vCPUs (Intel Xeon).", "Together these used 22 vCPU-minutes."]}}